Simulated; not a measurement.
{"formula": "WB4", "space_group": "P6_3/mmc", "property": "relaxed structure and ground state", "method": {"name": "revPBE", "program": "dft", "in_general": "The crystal is relaxed with density functional theory in a plane-wave PAW code, using revPBE, a GGA functional, with spin. DFT starts from a learned potential's guess (PET-MAD or PET-OMat) where that lies near the starting structure, and from the starting structure too where the guess goes far. A few collinear magnetic orders are tried wherever a moment survives, and the relaxation keeps the starting symmetry unless such an order lowers it. All this is at 0 K, for perfectly ordered crystals, without zero-point energy, spin–orbit coupling, a Hubbard U or long-range dispersion forces.", "caveats": ["Two compounds called WB₄ have this group. This is the stoichiometric one, made under high pressure, and a model of the usual one, which is about WB₄.₂, is calculated apart."]}, "structure": {"cell": {"a": 2.968, "c": 11.032}, "sites": [["W", "2c", "1/3", "2/3", 0.25], ["B", "4f", "1/3", "2/3", 0.0459], ["B", "4f", "1/3", "2/3", 0.6111]], "relaxed_in": "revPBE", "starting_structure": "a calculated one from the Open Quantum Materials Database", "before_relaxation": {"space_group": "P6_3/mmc", "cell": {"a": 2.951, "c": 10.999}, "sites": [["W", "2c", "1/3", "2/3", 0.25], ["B", "4f", "1/3", "2/3", 0.0454], ["B", "4f", "1/3", "2/3", 0.6109]]}}, "values": {"volume_Å3_per_atom": 8.41, "density_g_per_cm3": 8.96, "formation_energy_eV_per_atom": -0.235, "band_gap_eV": 0.0, "magnetic_order": "none"}, "notes_on_the_results": {"notes": ["Relaxed WB₄: space group P6_3/mmc, 10 atoms in the primitive cell, 8.41 Å³ per atom, 8.96 g/cm³", "Neighbours: W has 8 B (2 at 2.25 and 6 at 2.30 Å) and 6 W at 2.97 Å. B1 has 7 B (1 at 1.73, 3 at 1.86 and 3 at 1.99 Å) and 1 W at 2.25 Å. B2 has 4 B (1 at 1.73 and 3 at 1.86 Å) and 3 W at 2.30 Å.", "Formation energy: −0.235 eV per atom, from bcc W (space group Im-3m) and α-rhombohedral B (space group R-3m).", "Magnetism: no moments survive from a start with parallel spins.", "Band gap (revPBE): none, so it is a metal. Its electrons could fill whole bands, but these overlap the next by at least 0.83 eV. The density of states at the Fermi level, averaged over about 0.1 eV, is 0.10 per eV per atom."]}, "run_times": {"this_calculation": ["The learned potential PET-MAD, first guess at the structure, which DFT may not use (10 atoms): 15 s on 4 vCPUs (AMD EPYC).", "revPBE single point, 4 runs (10 atoms): from 4 s (192 k-points, spin-polarised) to 11 s (1,445 k-points) on 4 vCPUs, summing to 25 s.", "revPBE relaxation (10 atoms, 676 k-points, 6 steps): 10 s on 4 vCPUs (Intel Xeon).", "revPBE single point with band energies (10 atoms, 676 k-points, bands at 216 k-points): 9 s on 4 vCPUs (Intel Xeon).", "Together these used 3.9 vCPU-minutes."]}}